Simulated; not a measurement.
{"formula": "YCu2Sn", "space_group": "P6_3/mmc", "property": "plasma frequency and Fermi velocity", "method": {"name": "r²SCAN", "program": "The DFT code and BoltzTraP2 26.3.1", "known_error": "In our tests on 28 metals, its plasma frequencies missed the measured ones by 13% in the median and were mostly too high, most of all in the magnets Fe and FeSn, at 1.7 and 2.6 times the measured."}, "notes": ["BoltzTraP2 interpolated the bands from 135 irreducible k-points. The sums over the Fermi surface are at 300 K, without spin–orbit coupling. The plasma frequency is Drude's, unscreened. All electrons are taken to have one mean free path λ, which isn't calculated. Correlations that make electrons heavier are left out."], "values": {"plasma_frequency_eV": 4.17, "rms_fermi_velocity_1e5_m_per_s": 5.06, "resistivity_times_mean_free_path_1e-16_ohm_m2": 15.9, "lowest_plasma_frequency_eV": 2.82, "highest_plasma_frequency_eV": 4.7, "resistivity_times_mean_free_path_along_best_axis_1e-16_ohm_m2": 12.8, "resistivity_times_mean_free_path_along_worst_axis_1e-16_ohm_m2": 31.1}, "structure": {"cell": {"a": 4.42, "c": 8.779}, "sites": [["Y", "2c", "1/3", "2/3", 0.25], ["Cu", "4f", "1/3", "2/3", 0.5985], ["Sn", "2a", 0, 0, 0]], "relaxed_in": "r²SCAN", "starting_structure": "a calculated one from the Alexandria database"}, "ground_state": {"method": "r²SCAN", "program": "dft", "energy_above_hull_meV_per_atom": 78, "magnetic_order": "none"}, "notes_on_the_results": {"notes": ["The plasma frequency is 4.70 eV in the ab plane and 2.82 along c, with a root mean square of 4.17. On their own k-mesh, these sums have 0.48 states per eV and atom at the Fermi level.", "The resistivity times λ is 12.8 × 10⁻¹⁶ Ω m² in the ab plane and 31.1 along c, with a harmonic mean of 15.9."]}, "run_times": {"this_property": ["r²SCAN single point with band energies, 2 runs (8 atoms, 405 k-points): 14 s (bands at 135 k-points) and 40 s (bands at 64 k-points) on 4 vCPUs.", "r²SCAN single point with band energies (8 atoms, 405 k-points, bands at 320 k-points): 11 s on 16 vCPUs (AMD EPYC).", "BoltzTraP2, band interpolation and Boltzmann transport, 2 runs (8 atoms, 6 bands): 6 s (64 irreducible k-points) and 7 s (135 irreducible k-points) on 4 vCPUs (AMD EPYC).", "Together these used 7.4 vCPU-minutes."]}}